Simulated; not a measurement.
{"formula": "LiCeBi2", "space_group": "P4/nmm", "property": "electric field gradients and quadrupole couplings", "method": {"name": "r²SCAN+rVV10", "program": "dft", "known_error": "In our tests on 74 crystals, none a known magnet or with a U, 83 quadrupole couplings lay typically 10% from the measured ones, but small ones can be far off, and in four salts with nearly degenerate d orbitals Fe's Mössbauer splittings were mostly 1.6 to 3 times too large."}, "notes": ["The gradients are for atoms at rest. Vzz is the tensor's principal value of largest size. A coupling is the size of eQVzz/h, for the isotope's tabulated quadrupole moment Q (Stone, IAEA, INDC(NDS)-0833, 2021, and for Bi arXiv:2503.19488). A site's number counts its element's sites in the structure's order. The gradients are calculated with harder PAW data than usual, which can change the gradients at elements other than Bi by about a tenth.", "Spin–orbit coupling is left out, which can move the gradients at and beside Ce and Bi. In our tests it moved some heavy elements' by next to nothing, and Bi's in Bi₂Se₃ by over half.", "The gradients are those of the magnetic state, whose order, uneven filling of the orbitals or slight distortion can give a site a gradient or an asymmetry that the structure's symmetry forbids. Where it makes a site's atoms differ, the largest is given. An NQR line leaves out the hyperfine field of that order, which would split it.", "The remaining notes are on the crystal's structure and ground state.", "r²SCAN leaves the 4f electron of trivalent Ce at the Fermi level, which can make an insulator a metal. A partly filled 4f shell has several states in r²SCAN, and a calculation can end in one that is up to 0.1 eV per atom above the lowest.", "r²SCAN+rVV10 can give a metal moments that are too large, or that the real one lacks, and can choose the wrong order."], "caution": "Some of these results are doubtful; see the notes after them.", "values": {"sites": {"Li": {"Vzz_1e21_V_per_m2": 0.01}, "Ce": {"Vzz_1e21_V_per_m2": null}, "Bi1": {"Vzz_1e21_V_per_m2": -91.7, "asymmetry": 0.03, "Vzz_axis": "along c", "isotope": "209Bi", "quadrupole_coupling_size_MHz": 935, "highest_NQR_line_MHz": 156}, "Bi2": {"Vzz_1e21_V_per_m2": 21.3, "asymmetry": 0.05, "Vzz_axis": "along c", "isotope": "209Bi", "quadrupole_coupling_size_MHz": 217, "highest_NQR_line_MHz": 36.1}}}, "structure": {"origin_choice": 2, "cell": {"a": 4.495, "c": 10.848}, "sites": [["Li", "2a", 0.75, 0.25, 0], ["Ce", "2c", 0.25, 0.25, 0.2585], ["Bi", "2b", 0.75, 0.25, 0.5], ["Bi", "2c", 0.25, 0.25, 0.8376]], "relaxed_in": "r²SCAN+rVV10", "starting_structure": "a calculated one from the Open Quantum Materials Database"}, "ground_state": {"method": "r²SCAN+rVV10", "program": "dft", "energy_above_hull_meV_per_atom": 0, "magnetic_order": "antiferromagnetic", "kind_of_order_is_decided_in_this_method": false}, "notes_on_the_results": {"notes": ["In 10²¹ V/m², Vzz comes out as +4.57 (asymmetry 0.34) at Ce. That isn't given as a value, since the f shell may be partly filled, and this calculation can't be relied on for which of its orbitals are filled.", "At Li, a coarser mesh of k-points may change the gradient by up to a quarter, or by 0.04 × 10²¹ V/m² where it is small.", "At Li the asymmetry comes out as 0.26, and 7Li's coupling and highest NQR line as 0.0067 and 0.0034 MHz. Only Vzz is given as a value, and it shows only that the gradient is near zero, since in a metal so small a one may be mostly the k-mesh's noise.", "The remaining notes are on the crystal's structure and ground state.", "The magnetic order is undecided, since the states that were compared may fill their orbitals differently.", "Spin–orbit coupling takes the ground state's density of states at the Fermi level from 0.46 to 0.24 per eV per atom."]}, "run_times": {"this_property": ["r²SCAN+rVV10 single point with electric field gradients (16 atoms, 392 k-points, spin-polarised, 800 eV cutoff): 16 min on 16 vCPUs (Intel Xeon).", "r²SCAN+rVV10 single point with electric field gradients (16 atoms, 192 k-points, spin-polarised, 800 eV cutoff): 8.5 min on 32 vCPUs (Intel Xeon).", "r²SCAN+rVV10 single point (16 atoms, 192 k-points, spin-polarised): 78 s on 16 vCPUs (AMD EPYC).", "Together these used 9.1 vCPU-hours."]}}